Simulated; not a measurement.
{"series": "Selective deposition: HfCl₄ [hafnium tetrachloride], after SiMe₃(NMe₂) [(dimethylamino)trimethylsilane], on two surfaces. The first is bare Cu(111), and the second is each member in turn", "what_changes": "the second surface", "about": "These values are gathered from the members' own records, and the series may have further members that aren't given here. A pair of members is compared in the methods that have both. The methods disagree on it if two put it in opposite orders, each by more than any stated margin, and it's otherwise too close to tell if one is within that margin. Signs are counted likewise. A percentage is null where the mean size is within the margin. Agreement between methods doesn't show that they're right.", "quantities": [{"quantity": "the inhibitor's binding energy on the first clean surface less that on the second, in eV, which is negative where the first binds it more strongly", "methods_and_checks": ["Plane-wave PAW DFT, on periodic slabs. Learned potentials quenched any glass and proposed the poses and paths, and r²SCAN+rVV10 refined the lowest, so it gives the structures, bond lengths and charges. The other functionals' energies are single points on those structures, with hybrids only where the slab has a gap. A lower pose or path may exist, and only a few sorts of first reaction were searched. This method's transition states missed our check against measurements: r²SCAN+rVV10 put 18 of 19, mostly of small molecules on silicon and metals, lower against the gas than experiments do, and was off by 0.38 eV on average (76% of their mean size, or 3.7 decades in a rate at 250 °C), and rev-vdW-DF2 by 0.30 eV (59%). A second check judged r²SCAN+rVV10's mean errors by pass marks that we fixed beforehand. Its measurements are mostly of small molecules, and its desorptions mostly of weakly bound ones, near 200 K. The 55 free-energy barriers to desorption from metals were 22% off, mostly too high, which passes, but is no better than guessing one value for all (rev-vdW-DF2 was 30% off, mostly too low, and misses). Without Au and Ag r²SCAN+rVV10's error is 32%, which would miss. The 31 on bare oxides and graphite were 18% off, which passes (rev-vdW-DF2 was 29% off, and misses). The 20 prefactors of desorption were 1.5 decades off, mostly too high, which only just passes, but is no better than guessing one value for all. The 16 free-energy barriers to a first reaction on metals were 26% off, mostly too low, which misses (rev-vdW-DF2 was 26% off, mostly too low, and misses). The 14 free-energy barriers to a layer's decomposition on metals were 51% off, mostly too high, which misses, and is no better than guessing one value for all (rev-vdW-DF2 was 50% off, and misses). The worst was four times too high, in a perfect layer that left its fragments no free site, and 3 more layers gave no value. The 10 chances that a precursor reacts at a collision were 4.2 decades off, too high in 8, which misses, and is no better than guessing one value for all (rev-vdW-DF2 was 4.0 decades off, too high in 8, and misses). About half of those references are our estimates from the dose that saturates a face, whereas the calculation is for its best site. The 12 chances that H₂ or CH₄ reacts at a collision with a metal were 1.6 decades off, too high in 12, which passes (rev-vdW-DF2 was 1.0 decades off, too high in 10, and passes). The 43 full layers' densities were 27% off, which misses. On metals the outcome was right for 42 of 43 molecules that react on heating, and 18 of 27 that leave whole, which misses. Another 5 of its slowest cases hadn't ended. No rate was checked for a precursor of Mo, Ru or Hf, on a native oxide, or for any precursor on a layer. These are calculated steps on ideal slabs, and no forecast of whether or where a film grows, even where the methods agree. A rule that we built on such steps called 22 of 50 published cases of selective deposition rightly (44%), where always saying “no selectivity” gets 25."], "members": [{"member": "amorphous Al₂O₃ with 7.2 F per nm²", "r²SCAN+rVV10": 0.97, "rev-vdW-DF2": 1.1, "optB88-vdW": 1.22}, {"member": "amorphous Al₂O₃ with 7.2 OH per nm²", "r²SCAN+rVV10": 0.25, "rev-vdW-DF2": 0.38, "optB88-vdW": 0.46}, {"member": "amorphous HfO₂ with 6.7 OH per nm²", "r²SCAN+rVV10": 0.24, "rev-vdW-DF2": 0.23, "optB88-vdW": 0.37}, {"member": "amorphous InGaZnO₄ with 6.9 OH per nm²", "r²SCAN+rVV10": 0.09, "rev-vdW-DF2": 0.23, "optB88-vdW": 0.35}, {"member": "amorphous SiO₂ with 4.1 OH per nm²", "r²SCAN+rVV10": 0.15, "rev-vdW-DF2": 0.4, "optB88-vdW": 0.49}, {"member": "amorphous Si₂N₂O with 1.7 NH₂, 3.4 OH and 3.4 NH per nm²", "r²SCAN+rVV10": -0.13, "rev-vdW-DF2": 0.06, "optB88-vdW": 0.13}, {"member": "amorphous Ta₂O₅ with 4.7 OH per nm²", "r²SCAN+rVV10": 0.41, "rev-vdW-DF2": 0.42, "optB88-vdW": 0.59}, {"member": "amorphous TiO₂ with 4.1 OH per nm²", "r²SCAN+rVV10": 0.29, "rev-vdW-DF2": 0.33, "optB88-vdW": 0.46}, {"member": "bare amorphous Al₂O₃", "r²SCAN+rVV10": 1.01, "rev-vdW-DF2": 1.1, "optB88-vdW": 1.15}, {"member": "bare amorphous HfO₂", "r²SCAN+rVV10": 0.87, "rev-vdW-DF2": 0.88, "optB88-vdW": 0.95}, {"member": "dried amorphous SiO₂, with strained, exposed Si and 1.4 free OH per nm²", "rev-vdW-DF2": 1.05, "optB88-vdW": 1.14}, {"member": "hydroxylated monoclinic HfO₂(-111), with 2.3 terminal OH and 2.3 bridging OH per nm²", "r²SCAN+rVV10": 0.32, "rev-vdW-DF2": 0.32, "optB88-vdW": 0.41}, {"member": "hydroxylated monoclinic ZrO₂(-111), with 4.5 bridging OH per nm²", "note": "Its binding on ZrO₂ has these doubts. The face has rearranged under the bound molecule, in that 1 of its Zr–O bonds parted. The binding includes that, and no barrier to it was searched for.", "r²SCAN+rVV10": 0.19, "rev-vdW-DF2": 0.26, "optB88-vdW": 0.35}, {"member": "hydroxylated rutile SnO₂(110), with 4.7 terminal OH and 4.7 bridging OH per nm²", "r²SCAN+rVV10": -0.15, "rev-vdW-DF2": 0.05, "optB88-vdW": 0.11}, {"member": "hydroxylated wurtzite ZnO(0001), with 5.6 bridging OH per nm²", "note": "Its binding on ZnO has these doubts. The face has rearranged under the bound molecule, in that 4 of its Zn–O bonds parted. The binding includes that, and no barrier to it was searched for.", "r²SCAN+rVV10": 0.07, "rev-vdW-DF2": -0.04, "optB88-vdW": 0.08}, {"member": "methylated amorphous SiO₂ (a model of SiOCH), with 2.8 Si–CH₃ and 1.4 OH per nm²", "r²SCAN+rVV10": -0.09, "rev-vdW-DF2": 0.13, "optB88-vdW": 0.17}, {"member": "α-cristobalite SiO₂(101) with 4.9 single silanols per nm²", "r²SCAN+rVV10": 0.09, "rev-vdW-DF2": 0.31, "optB88-vdW": 0.37}, {"member": "β-Si₃N₄(0001) with 6.0 OH and 6.0 NH per nm²", "r²SCAN+rVV10": 0.01, "rev-vdW-DF2": 0.26, "optB88-vdW": 0.29}]}]}